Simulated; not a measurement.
{"formula": "Ni3TeO6", "space_group": "R3", "property": "relaxed structure and ground state", "method": {"name": "RPBE", "program": "dft", "in_general": "The crystal is relaxed with density functional theory in a plane-wave PAW code, using RPBE, a GGA functional, with spin. DFT starts from a learned potential's guess (PET-MAD or PET-OMat) where that lies near the starting structure, and from the starting structure too where the guess goes far. A few collinear magnetic orders are tried wherever a moment survives, and the relaxation keeps the starting symmetry unless such an order lowers it. All this is at 0 K, for perfectly ordered crystals, without zero-point energy, spin–orbit coupling, a Hubbard U or long-range dispersion forces."}, "values": {"volume_Å3_per_atom": 11.03, "density_g_per_cm3": 6.02, "formation_energy_eV_per_atom": -0.652, "band_gap_eV": 0.44, "least_direct_gap_eV": 0.58, "magnetic_order": "ferrimagnetic", "net_spin_moment_μB_per_formula_unit": 2.0, "largest_atomic_spin_moment_μB": 1.52}, "structure": {"cell": {"a": 5.198, "c": 14.14}, "sites": [["Ni", "3a", 0, 0, 0], ["Ni", "3a", 0, 0, 0.202], ["Ni", "3a", 0, 0, 0.4942], ["Te", "3a", 0, 0, 0.6927], ["O", "9b", 0.0283, 0.681, 0.7608], ["O", "9b", 0.0343, 0.3693, 0.2658]], "relaxed_in": "RPBE", "starting_structure": "a measured one from the Crystallography Open Database", "before_relaxation": {"space_group": "R3", "cell": {"a": 5.109, "c": 13.767}, "sites": [["Ni", "3a", 0, 0, 0], ["Ni", "3a", 0, 0, 0.2017], ["Ni", "3a", 0, 0, 0.4939], ["Te", "3a", 0, 0, 0.6958], ["O", "9b", 0.032, 0.6917, 0.7659], ["O", "9b", 0.04, 0.3702, 0.2718]]}}, "measured": ["Measured at 292 K: a = 5.109 Å and c = 13.767 Å (Becker and Berger, Acta Crystallographica E, 2006; COD 2211031). The relaxed volume is 6.3% larger. In the measured cell, the relaxed fractional coordinates put every atom within 0.06 Å of its measured place."], "notes_on_the_results": {"notes": ["Relaxed Ni₃TeO₆: space group R3, 10 atoms in the primitive cell, 11.03 Å³ per atom, 6.02 g/cm³", "Neighbours: Ni1 has 6 O (3 at 2.06 and 3 at 2.10 Å) [NiO₆ octahedron, angles 83 to 100°]. Ni2 has 6 O (3 at 2.05 and 3 at 2.23 Å) [NiO₆ octahedron, angles 78 to 102°]. Ni3 has 6 O (3 at 2.07 and 3 at 2.15 Å) [NiO₆ octahedron, angles 77 to 101°]. Te has 6 O (3 at 1.99 and 3 at 2.04 Å) [TeO₆ octahedron, angles 82 to 98°]. O1 has 1 Te at 1.99 Å and 3 Ni (1 at 2.07, 1 at 2.10 and 1 at 2.23 Å). O2 has 1 Te at 2.04 Å and 3 Ni (1 at 2.05, 1 at 2.06 and 1 at 2.15 Å). The shortest Ni–Ni distance is 2.86 Å.", "Formation energy: −0.652 eV per atom, from ferromagnetic fcc Ni (space group Fm-3m), trigonal Te (space group P3_121) and O₂ molecules.", "Magnetism: ferrimagnetic, with a net moment of 2.00 μB per formula unit (μ₀M = 0.211 T). Spins are opposed in all of the Ni1–Ni2 pairs at 2.86 Å and in none of the Ni2–Ni3 pairs at 3.06 Å. The moments within atomic spheres, whose radii are about 0.4 of each atom's shortest bond and so grow with it, are Ni1 −1.43, Ni2 1.52, Ni3 1.49, O2 0.09 μB.", "This is the lowest state found from 17 collinear starts. On the structure relaxed from parallel spins, rougher runs with fewer k-points give the states these energies in meV per Ni, by the share of pairs that are opposed: this order (all of Ni1–Ni2 at 2.88 Å, none of Ni2–Ni3 at 3.07 Å, all of Ni1–Ni2 at 3.52 Å and all of Ni1–Ni3 at 3.87 Å), −43; none of Ni1–Ni2 at 2.88 Å, none of Ni2–Ni3 at 3.07 Å, all of Ni1–Ni2 at 3.52 Å and all of Ni1–Ni3 at 3.87 Å, −39; none of Ni1–Ni2 at 2.88 Å, all of Ni2–Ni3 at 3.07 Å, none of Ni1–Ni2 at 3.52 Å and all of Ni1–Ni3 at 3.87 Å, −31; parallel, 0. With each relaxed and with the full k-points, this state lies 51 meV per Ni below parallel spins. The list leaves out further states, from −29 up.", "Band gap (RPBE): 0.44 eV, from the top of the valence bands at a point near k = (0, 0, 1) in the minority spin to the bottom of the conduction bands at Γ in the other. The least direct gap within one spin is 0.58 eV, at a point near k = (0, 0, 0.09). Here k is in the reciprocal axes of the conventional cell."]}, "run_times": {"this_calculation": ["RPBE single point, 14 runs: from 7 s (10 atoms, 100 k-points, light settings) to 34 s (10 atoms, 8×8×8 k-mesh, spin-polarised) on 4 vCPUs (Intel Xeon), summing to 3.3 min.", "RPBE single point, 8 runs (20 atoms, 64 k-points, spin-polarised, light settings): 5 to 20 s each on 16 vCPUs (AMD EPYC), summing to 85 s.", "RPBE relaxation, 3 runs (spin-polarised): from 7 s (10 atoms, 6×6×6 k-mesh, 7 steps) to 10 s (20 atoms, 98 k-points, 5 steps) on 16 vCPUs (AMD EPYC), summing to 24 s.", "RPBE single point with band energies (10 atoms, 7×7×7 k-mesh, bands at 247 k-points, spin-polarised): 11 s on 16 vCPUs (AMD EPYC).", "RPBE single point with band energies (10 atoms, 7×7×7 k-mesh, bands at 10 k-points, spin-polarised): 22 s on 4 vCPUs (Intel Xeon).", "Together these used 47 vCPU-minutes."]}}